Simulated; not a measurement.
{"property": "core-level binding energies and their shifts (XPS)", "surface": "amorphous SiO₂ with 4.1 OH per nm²", "species": "What this step leaves on the surface.", "step": "Later ligand exchange, on amorphous SiO₂ with 4.1 OH per nm²: first SiF₄ binds at O–H and loses F as HF; and in this step the grafted group loses F as HF to another O–H", "equation": "O–H* + O–SiF₃* → (O)₂SiF₂* + HF", "notation": "A star marks what is bound to the surface. The atoms before a grafted atom count the surface's hydrogens that its ligands have taken, and it may be bonded to more.", "molecules": ["SiF₄, silicon tetrafluoride", "HF, hydrogen fluoride"], "structure_from": "r²SCAN+rVV10 in our DFT code relaxed it, after a search with a learned potential. In that functional the step's energy is +0.81 eV, where a negative one is downhill. That doesn't show that the step occurs, and the product may have lower forms.", "series": ["Core levels after a step on amorphous SiO₂ with 4.1 OH per nm²: first MF₄ binds at O–H and loses F as HF; and in this step the grafted group loses F as HF to another O–H, changing the central atom M", "Core levels after a step on amorphous SiO₂ with 4.1 OH per nm²: first SiL₄ binds at O–H and loses L as HL; and in this step the grafted group loses L as HL to another O–H, changing the ligand L", "Core levels after a step on amorphous SiO₂ with 4.1 OH per nm²: SiF₄ loses one F after another, the first as it arrives from the gas, changing the number of ligands already lost"], "slab": "The slab was cut from a glass that the learned potential PET-MAD-S 1.6 quenched from the melt, and that r²SCAN+rVV10 relaxed to zero stress. Its lower part is held, and the cut bonds there are capped with H or OH. That potential chose which silanols to condense, and annealed the top, and r²SCAN+rVV10 then chose among several forms. Here its cell has 60 O, 30 Si, 10 H and 2 F in all, on 1.45 nm², which makes 0.69 of the added species per nm². This is one patch of 1.5 nm² of one glass, whose sites differ from each other and from other patches'. It has strained small rings, and hollows about 5 Å deep. The clean face is metastable, as a rearranged form of a slab of 101 atoms lies about 1.6 eV lower in r²SCAN+rVV10.", "definition": "A binding energy is the energy that takes one electron out of that atom's core shell, with the other electrons relaxed and the nuclei held, as in the main line of an X-ray photoelectron spectrum (XPS). It counts from the clean face's vacuum level, with the substrate's own lines held where they are on the clean face, as spectra are aligned in practice. A measured spectrum counts from the sample's Fermi level, and so lies several eV lower, so it's the distances between the lines here, the substrate's included, that compare with one. A shift is this line less the other, so that a positive one is a higher binding energy. Its initial-state part is the change in the depth of the shell's Kohn–Sham level without a hole, and its final-state part is the rest, which is negative where the hole is better screened. Satellites, multiplets and vibrations are left out.", "method": "Plane-wave PAW DFT in VASP 6.6.1, in r²SCAN, HSE06 and PBEsol, all on that one structure, with a cutoff of 450 eV, real-space projectors, Gaussian smearing of 0.05 eV, the Γ point, and the Coulomb kernel cut off across the vacuum. The PAW files are O, Si_GW, H and F. Each energy is the difference of two self-consistent total energies, with and without the hole (ΔSCF). The hole is spherical and has no spin, and the rest of the core is frozen. The runs have no spin. The electron leaves the slab. Our own classical correction turns the thin slab, with a hole in every cell, into a thick solid with one hole. It treats the hole as a charge in a layered dielectric (after Komsa and Pasquarello, Phys. Rev. Lett. 110, 095505, 2013), whose permittivity is the slab's own answer to a field in r²SCAN. With a hole the bands' fillings are held, with few or no empty bands, so VASP's warnings of too few bands and of their order are expected. The energy is minimised until a step gains under 3 meV, or for at most 16 steps (twice, if those still gain over 30), in PBEsol from the ground state's orbitals, and then in each other functional from the last one's. That aims at the state which grows out of the ground state, though where the hole pulls an empty level down, electrons can drift into it. Charges are Bader's, from critic2, and count the hole's own. They're only a rough guide to a shift, since a hole makes its atom's basin swell, and the border between two atoms of one element moves easily. So a species' gain of Bader electrons overstates what the hole draws from the slab, most of all where its atom is bonded to the surface. A bond here is a distance within about 0.4 Å of the sum of two covalent radii. For H that is 0.3 Å, so a line's fragment may be named without an H that bridges to the surface.", "scale": "The calculation gives only differences, so each functional is made to match one measured line of each element, which no shift depends on: Si 2p3/2 at 107.1 eV in SiH4 gas (our estimate from the 107.3 eV that Ozaki et al., 2016 give for Si 2p, which we take for the doublet's centre); F 1s at 694.31 eV in HF gas (as given by Beach, 1985); O 1s at 539.9 eV in H2O gas (as given by Ozaki et al., 2016).", "known_errors": "Our lab check was on OH, water and small molecules on oxides, half of them on TiO₂. r²SCAN missed 14 measured shifts between two lines of one element in one sample by 0.30 eV on average, or 11% of their mean size (HSE06 by 0.31 eV and PBEsol by 0.29 eV), and by 1.1 at most, and had the right sign in 14 of the 14 of 0.2 eV or more. It missed 4 distances between lines of unlike elements by 0.34 eV on average, or 0.16% (HSE06 by 0.26 eV and PBEsol by 0.53 eV), and by 0.5 at most. That met our own marks. It had no case like this one, with such a species on this sort of substrate, so these values' errors may be larger. On the molecules by which we chose the PAW files, r²SCAN's shifts differed on average from those of all-electron PySCF, whose whole core relaxes, by 0.18 eV for Si (7%; 6 molecules; 0.11 eV in the final-state part alone), 0.03 eV for F (3%; 8 molecules; 0.01 eV in the final-state part alone) and 0.03 eV for O (2%; 8 molecules; 0.05 eV in the final-state part alone). In tests on a few insulators and semiconductors, a line moved by 0.03 eV on average and 0.16 at most with the holes twice as far apart, at the same coverage (21 holes, in PBEsol); by 0.03 eV on average and 0.10 at most with a thicker slab (9 holes, in PBEsol); by 0.01 eV on average and 0.08 at most with a finer k-mesh (15 holes, in PBEsol); by 0.03 eV on average and 0.13 at most with a cutoff of 600 eV and exact projectors (9 holes, in r²SCAN). Between our thin slabs of one compound, the distance of the substrate's own lines from each other varies by up to about 0.4 eV (0.7 in SrTiO₃). No shift of a surface species from a free molecule was checked against measurements, and such a one also has the error of the face's vacuum level. The lines are for this coverage, and include the field of the species in the other cells. In three PBEsol tests outside metals, a quarter of the coverage moved a line by 0.14 to 0.37 eV, or 14 to 27% of the species' change to the vacuum level. A line also depends on its structure: bonds 0.02 Å shorter moved one molecule's Hf 4f by 0.22 eV.", "substrate": {"about": "Its own lines are of a hole on one atom near the clean slab's middle, which is only 5 Å under its outermost atoms, moved by their initial-state shifts to the mean of that element's atoms there.", "binding_energy_eV": {"Si 2p3/2": {"r²SCAN": 108.86, "HSE06": 108.91, "PBEsol": 108.59}, "O 1s": {"r²SCAN": 538.2, "HSE06": 538.17, "PBEsol": 538.16}}, "standard_deviation_of_those_atoms'_levels_in_r²SCAN_eV": {"Si": 0.18, "O": 0.16}, "electronic_permittivity_in_the_slab's_middle_in_r²SCAN": 2.3, "change_of_the_vacuum_level_from_the_clean_face's_in_r²SCAN_eV": 0.28}, "lines": [{"line": "Si 2p3/2", "atom": "Si1", "which_is": "Si in F2Si, bonded to 2 F, and to 2 O of the surface", "atoms_like_it_with_itself": 1, "bond_lengths_ang": {"F": [1.56, 1.57], "surface O": [1.61, 1.62]}, "height_over_the_clean_face's_outermost_heavy_atom_ang": 0.2, "binding_energy_eV": {"r²SCAN": 110.08, "HSE06": 110.15, "PBEsol": 109.79}, "shifts": [{"from": "the substrate's own line", "eV": {"r²SCAN": 1.22, "HSE06": 1.24, "PBEsol": 1.2}, "initial-state_part_in_r²SCAN_eV": 0.54, "final-state_part_in_r²SCAN_eV": 0.68}, {"from": "free SiF4's Si bonded to 4 F", "eV": {"r²SCAN": -1.79, "HSE06": -1.82, "PBEsol": -1.8}, "initial-state_part_in_r²SCAN_eV": -0.41, "final-state_part_in_r²SCAN_eV": -1.38}], "in_r²SCAN": {"bader_charge_without_and_with_the_hole_e": [3.25, 3.56], "species'_gain_of_bader_electrons_with_the_hole": 0.43, "correction_for_the_hole's_images_already_included_eV": 2.36}}, {"line": "F 1s", "atom": "F2", "which_is": "F in F2Si, bonded to Si", "atoms_like_it_with_itself": 2, "bond_lengths_ang": {"Si": [1.56]}, "height_over_the_clean_face's_outermost_heavy_atom_ang": 1.8, "binding_energy_eV": {"r²SCAN": 693.3, "HSE06": 693.27, "PBEsol": 693.22}, "shifts": [{"from": "free SiF4's F bonded to Si", "eV": {"r²SCAN": -1.27, "HSE06": -1.29, "PBEsol": -1.31}, "initial-state_part_in_r²SCAN_eV": -0.33, "final-state_part_in_r²SCAN_eV": -0.94}], "in_r²SCAN": {"bader_charge_without_and_with_the_hole_e": [-0.82, 0.02], "species'_gain_of_bader_electrons_with_the_hole": 0.15, "range_of_the_like_atoms'_initial-state_shifts_from_this_one_eV": [0.0, 0.34], "correction_for_the_hole's_images_already_included_eV": 2.5}}, {"line": "O 1s", "atom": "O3", "which_is": "surface O bonded to Si, and to Si of the species", "atoms_like_it_with_itself": 2, "bond_lengths_ang": {"Si": [1.63], "species Si": [1.61]}, "height_over_the_clean_face's_outermost_heavy_atom_ang": -0.3, "binding_energy_eV": {"r²SCAN": 538.89, "HSE06": 538.88, "PBEsol": 538.85}, "shifts": [{"from": "the substrate's own line", "eV": {"r²SCAN": 0.68, "HSE06": 0.71, "PBEsol": 0.69}, "initial-state_part_in_r²SCAN_eV": 0.31, "final-state_part_in_r²SCAN_eV": 0.37}], "in_r²SCAN": {"bader_charge_without_and_with_the_hole_e": [-1.6, -0.88], "range_of_the_like_atoms'_initial-state_shifts_from_this_one_eV": [0.0, 0.17], "correction_for_the_hole's_images_already_included_eV": 2.31}}], "agreement_of_the_functionals": {"shifts_whose_sign_they_agree_on": 4, "shifts_whose_sign_they_disagree_on": 0, "their_mean_span": "0.03 eV, or 3% of the shifts' mean size"}, "clean_face's_top_atoms'_binding_energies_in_r²SCAN_eV": ["O bonded to H and Si, 0.0 Å deep: 537.80", "O bonded to H and Si, 0.4 Å deep: 538.92", "Si bonded to 4 O, 1.7 Å deep: 108.88", "O bonded to 2 Si, 2.8 Å deep: 538.15"], "structure": {"about": "In Å, with z along the outward normal. The atoms with lines are numbered, and the rest of the species and the slab's nearest atoms follow.", "cell_ang": [[12.048, 0.0, 0.0], [-0.184, 12.041, 0.0], [0.0, 0.0, 22.0]], "atoms": ["Si1 0.00 0.00 0.00", "F2 -0.24 0.22 1.53", "O3 1.29 0.81 -0.52", "F 0.30 -1.53 -0.19", "O -1.30 0.45 -0.85", "Si 1.35 2.03 -1.59", "H 1.39 -3.31 -0.06", "O -0.14 2.62 -1.76", "O 2.36 3.16 -1.01", "O 1.88 1.48 -3.04", "O 1.46 -4.05 -0.66", "H -2.64 -1.00 -0.40", "O -2.55 -1.94 -0.25", "Si -1.56 1.81 -1.74", "O -1.06 -3.75 -1.57", "Si 0.49 -4.05 -1.95", "O 0.88 -2.89 -3.01", "Si -2.43 -2.86 -1.56"]}, "run_times": ["the ground state of a slab in VASP, in PBEsol and then r²SCAN and then HSE06, with its answer to a field (102 atoms): 1,022 s on 16 vCPUs (Intel Xeon).", "a core hole of a slab in VASP, in PBEsol and then r²SCAN and then HSE06, 3 runs (102 atoms): 413 to 630 s each on 16 vCPUs (AMD EPYC, Intel Xeon)."]}